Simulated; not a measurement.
{"formula": "HfO2", "space_group": "Pnma", "property": "point defect", "of": {"defect": "O vacancy", "site": ["O", "4c", 0.4775, 0.25, 0.8404]}, "method": {"name": "HSE06 supercell at one k-point, with the atoms held where r²SCAN left them after a search in PBEsol, and corrected for its size", "program": "VASP 6.6.1, with our DFT code for the band gap and the permittivities, and pydefect 0.10.1 for the correction", "known_error": "Seven anion vacancies' levels were 0.5 eV from measured ones on average."}, "notes": ["The remaining notes are on the crystal's structure and ground state.", "The gap in r²SCAN is typically 20 to 30% too narrow, by our tests."], "caution": "Some of these results are doubtful; see the notes after them.", "values": {"host_band_gap_eV": 4.98, "stable_charges": [2, 0], "further_charges_may_be_stable": true, "transition_levels": [{"charges": "+2/0", "above_valence_band_eV": 3.71, "below_conduction_band_eV": 1.27}]}, "structure": {"cell": {"a": 5.541, "b": 3.317, "c": 6.468}, "sites": [["Hf", "4c", 0.2479, 0.25, 0.109], ["O", "4c", 0.3602, 0.25, 0.4244], ["O", "4c", 0.4775, 0.25, 0.8404]], "relaxed_in": "r²SCAN", "starting_structure": "a calculated one from the Materials Project"}, "ground_state": {"method": "r²SCAN", "program": "our DFT code", "energy_above_hull_meV_per_atom": 116, "magnetic_order": "none"}, "notes_on_the_results": {"notes": ["Charges from +2 to 0 were calculated, in a supercell of 96 atoms whose images lie 10.8 Å apart. There, at one mean-value k-point, away from Γ, VASP relaxed seven defect structures with PBEsol, and then, with r²SCAN, the best at each charge that the defect held. A relaxation stops, often at its first step in the second functional, once it is predicted to gain under 4 meV more in the first or 8 meV in the second, and that gain is counted. One that runs out of steps may have up to 50 meV left. The size correction (after Kumagai and Oba) uses a static permittivity of 25 to 27 by axis. Of two sites it is on the one that is lowest at a charge of +2, by 0.09 eV in PBEsol. Its other charges were started only there, and on another site its levels may differ.", "VASP then ran HSE06 on three of the defect's structures and on the perfect cell, with the atoms held. Those are the states that were stable in r²SCAN or might become so, and the hybrid hasn't tested any other charge. The valence-band top is the perfect cell's highest level, moved by r²SCAN's step from its k-point to the true top, and the gap of 5.0 eV is HSE06's by our DFT code. These values leave out spin–orbit coupling, which narrows the ground state's gap by 0.05 eV.", "As the Fermi level rises through the gap, the defect's charge goes from +2 to 0. (+2/0) lies 3.71 eV above the valence-band top and 1.27 eV below the conduction-band bottom. It takes more than one electron at once, but there the charge +1 lies 0.01 eV higher, so near that a negative U isn't shown. No negative state was found to be stable in the gap.", "Counting from the valence-band top, the study from r²SCAN's energies, in the same gap, has (+2/+1) at 3.63 eV; (+1/0) at 3.66 eV.", "At a charge of +2, its 5 nearest Hf (at first 2.15 to 2.56 Å away) move about 0.15 Å outwards, and its 5 nearest O (at first 2.55 to 2.61 Å away) move by 0.1 to 0.3 Å inwards. At a charge of 0, its 5 nearest Hf (at first 2.15 to 2.56 Å away) move by under 0.05 Å on average, and its 5 nearest O (at first 2.55 to 2.61 Å away) move about 0.05 Å inwards.", "No run was made at a negative charge, since the search stops where PBEsol shows no level of the defect's own for more electrons, so such a state isn't ruled out.", "HSE06 often makes so wide a gap too narrow, by a few tenths of an eV or, in the widest, by over 2 eV, so levels may lie further from one edge or both than is given, and one just inside the true gap may be missed.", "The remaining notes are on the crystal's structure and ground state.", "The crystal lies 116 meV per atom above another structure of this formula, a measured one (COD 1528988) in space group P2_1/c."]}, "run_times": {"this_property": ["Our DFT code, r²SCAN single point (12 atoms, 72 k-points): 4 s on 4 vCPUs (Intel Xeon 6975P-C).", "Our DFT code, HSE06 single point (12 atoms, 54 k-points): 21 s on 16 vCPUs (AMD EPYC).", "Our DFT code, r²SCAN single point with band energies (12 atoms, 250 k-points, bands at 4 k-points): 8 s on 4 vCPUs (AMD EPYC 9R45).", "Our DFT code, r²SCAN DFPT Γ-point phonons, permittivity and Born charges with their ground state (12 atoms, 72 k-points, further k-points of its own for the field's response): 21 s on 16 vCPUs (AMD EPYC).", "pydefect, finite-size charge corrections, 9 runs: 2 to 4 s each on 4 vCPUs, summing to 25 s.", "Its runs, timed or not, include those on the perfect crystal, and the semilocal search for the defect's structures."]}}